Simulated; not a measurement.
{"formula": "DyBi2O4Cl", "space_group": "P4/mmm", "property": "Seebeck coefficient against doping and temperature", "of": {"carriers": "holes"}, "method": {"name": "Boltzmann equation at a constant relaxation time, on r²SCAN's bands with spin–orbit coupling", "program": "VASP 6.6.1 and BoltzTraP2 26.3.1", "known_error": "In our only tests with gaps over 1 eV in r²SCAN, on three oxides and TiCoSb, whose gaps reach 2.2 eV, it fell short of all 14 measured coefficients, typically by a third."}, "notes": ["The bands are VASP's, with its own PAW files, since our DFT code can't give spin–orbit coupling with the PAW files that we made to hold 4f in the core. So their gap without the coupling can differ from the ground state's.", "BoltzTraP2 interpolated the bands from 210 k-points that symmetry leaves distinct, and misses further points near the edges by about 1 meV.", "Each mass is that of one parabolic band with as many holes and the same conductivity or Seebeck coefficient.", "The values without an axis are for grains of all orientations side by side.", "While one sign of carrier conducts, the coefficient depends on how the relaxation time changes with energy, and not on its length. The second set of values has scattering in proportion to the density of states, which in doped crystals missed measurements by more, nearly always falling short, and sometimes had the wrong sign.", "Doping only moves the Fermi level in the static crystal's bands, which is crude at 10²¹ per cm³. Phonon drag and polarons are left out, and whether the crystal can be so doped or so heated isn't calculated.", "The remaining notes are on the crystal's structure and ground state.", "Dy is calculated as trivalent, with its 4f electrons held in the core, so their moment and levels are left out. Its PAW file is pslibrary's, regenerated with an added f projector that was set by agreement with VASP.", "The gap in r²SCAN is typically 20 to 30% too narrow, by our tests.", "With spin–orbit coupling a gap in r²SCAN is usually too narrow, so it needn't be nearer the real one than the gap without.", "The ground state's values with spin–orbit coupling are our DFT code's without it, plus the changes that VASP finds in r²SCAN, since our DFT code can't add it with our PAW files that hold 4f electrons in the core."], "caution": "Some of these results are doubtful; see the notes after them.", "structure": {"cell": {"a": 3.858, "c": 8.976}, "sites": [["Dy", "1a", 0, 0, 0], ["Bi", "2h", 0.5, 0.5, 0.2771], ["O", "4i", 0, 0.5, 0.1534], ["Cl", "1b", 0, 0, 0.5]], "relaxed_in": "r²SCAN", "starting_structure": "a measured one from the Crystallography Open Database"}, "values": {"net_doping_per_cm3": [1e+18, 1e+19, 1e+20, 1e+21], "seebeck_coefficient_microvolt_per_K": {"300 K": [581, 384, 196, 80], "600 K": [696, 498, 305, 146], "900 K": [764, 566, 370, 189]}, "seebeck_coefficient_with_scattering_by_density_of_states_microvolt_per_K": {"300 K": [522, 325, 142, -2], "600 K": [615, 417, 223, 61], "900 K": [683, 486, 290, 121]}, "seebeck_coefficient_by_axis_microvolt_per_K": {"a": {"300 K": [579, 382, 194, 79], "600 K": [697, 500, 307, 152], "900 K": [771, 573, 377, 198]}, "c": {"300 K": [586, 389, 201, 81], "600 K": [693, 495, 301, 132], "900 K": [746, 548, 351, 163]}}, "conductivity_over_relaxation_time_1e18_per_ohm_m_s": {"300 K": [0.027, 0.26, 2.6, 20], "600 K": [0.022, 0.21, 2.1, 17], "900 K": [0.017, 0.17, 1.7, 15]}, "conductivity_over_relaxation_time_by_axis_1e18_per_ohm_m_s": {"a": {"300 K": [0.029, 0.29, 2.8, 21], "600 K": [0.023, 0.23, 2.3, 19], "900 K": [0.019, 0.19, 1.9, 17]}, "c": {"300 K": [0.022, 0.22, 2.2, 18], "600 K": [0.018, 0.18, 1.8, 15], "900 K": [0.014, 0.14, 1.4, 12]}}, "undoped_seebeck_coefficient_microvolt_per_K": {"900 K": -616}, "undoped_seebeck_coefficient_with_scattering_by_density_of_states_microvolt_per_K": {"900 K": -947}, "undoped_seebeck_coefficient_by_axis_microvolt_per_K": {"a": {"900 K": -644}, "c": {"900 K": -519}}, "undoped_conductivity_over_relaxation_time_1e18_per_ohm_m_s": {"900 K": 0.0002}, "undoped_conductivity_over_relaxation_time_by_axis_1e18_per_ohm_m_s": {"a": {"900 K": 0.00023}, "c": {"900 K": 0.00013}}, "undoped_carriers_of_each_sign_per_cm3": {"900 K": 2100000000000000.0}, "fermi_level_below_the_valence_band_top_eV": {"300 K": [-0.11, -0.05, 0.02, 0.15], "600 K": [-0.29, -0.17, -0.04, 0.11], "900 K": [-0.49, -0.31, -0.13, 0.07]}, "conductivity_mass_in_electron_masses": {"300 K": [1.1, 1.1, 1.1, 1.4], "600 K": [1.3, 1.3, 1.3, 1.6], "900 K": [1.6, 1.6, 1.7, 1.9]}, "seebeck_mass_in_electron_masses": {"300 K": [2.0, 2.0, 2.0, 2.8], "600 K": [2.4, 2.4, 2.5, 2.9], "900 K": [2.7, 2.7, 2.7, 2.9]}, "highest_power_factor_over_relaxation_time_1e10_W_per_m_K2_s": {"300 K": 13, "600 K": 37, "900 K": 54}, "doping_at_that_power_factor_per_cm3": {"300 K": 1e+21, "600 K": 1e+21, "900 K": 1e+21}, "seebeck_coefficient_at_that_power_factor_microvolt_per_K": {"300 K": 80, "600 K": 146, "900 K": 189}, "with_a_coefficient_of_at_least_100_microvolt_per_K": {"highest_power_factor_over_relaxation_time_1e10_W_per_m_K2_s": {"300 K": 11}, "doping_at_that_power_factor_per_cm3": {"300 K": 5e+20}, "seebeck_coefficient_at_that_power_factor_microvolt_per_K": {"300 K": 101}}, "gap_of_these_bands_eV": 1.71}, "ground_state": {"method": "r²SCAN", "program": "our DFT code", "energy_above_hull_meV_per_atom": 0, "magnetic_order_without_4f_moments": "none"}, "notes_on_the_results": {"notes": ["The bands have a gap of 1.71 eV, against a gap of 1.86 eV without spin–orbit coupling. The 4f electrons of Dy are held in the core. That leaves out their moments, which would scatter the carriers, and their levels, which may lie in the gap and trap them.", "Within 0.3 eV of their top, the valence bands have maxima at R (2 valleys), at a point near k = (0.2, 0, 0) (4 valleys, 0.17 eV lower) and at M (one valley, 0.23 eV lower). Here k is in the reciprocal axes of the conventional cell. Valleys with a barrier of under 15 meV between them count as one.", "The undoped values hang on the gap, and the coefficient above all on the assumption that electrons and holes have the same relaxation time. At 900 K they hold only for a perfect crystal, since a real one's defects can outnumber so few carriers. At 900 K the coefficient can be tens of μV/K off, since the sums count no state over 18 kT from the Fermi level. At 300 and 600 K the gap is too wide for the sums to give them.", "The highest power factor is sought among the dopings of 10¹⁷ to 10²¹ per cm³ that give the coefficient the carriers' own sign, and leave the Fermi level within 0.5 eV of the gap. At 300, 600 and 900 K it is still rising at one of those limits. At 300 K its coefficient is under 100 μV/K in size, so the carriers' own conduction of heat would leave a poor thermoelectric.", "The remaining notes are on the crystal's structure and ground state.", "The ground state's band edges weren't searched for again with spin–orbit coupling, so its gap with that may be too wide."]}, "run_times": {"this_property": ["VASP, r²SCAN single point, 2 runs (8 atoms): 54 s (32 k-points, light settings) and 1.8 min (144 k-points) on 4 vCPUs (AMD EPYC).", "VASP, r²SCAN single point with band energies (8 atoms, 72 k-points, bands at 84 k-points): 4.0 min on 4 vCPUs (AMD EPYC).", "VASP, r²SCAN+SOC single point with band energies, 3 runs (8 atoms, 72 k-points): from 4.8 min (bands at 50 k-points) to 12 min (bands at 156 k-points) on 16 vCPUs (AMD EPYC), summing to 22 min.", "BoltzTraP2, band interpolation and Boltzmann transport (8 atoms, 5 bands, 210 irreducible k-points): 4 s on 4 vCPUs (AMD EPYC).", "BoltzTraP2, band interpolation and search for valleys (8 atoms, 5 bands, 210 irreducible k-points): 2 s on 4 vCPUs (AMD EPYC).", "Together these used 6.4 vCPU-hours."]}}